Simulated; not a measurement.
{"formula": "HgSe", "space_group": "F-43m", "property": "the elastic constants, and the bulk, shear and Young's moduli", "method": {"name": "small strains, starting from the crystal as relaxed in BEEF-vdW", "program": "VASP 6.6.1", "run_in": "BEEF-vdW", "as_run": ["VASP strained the relaxed crystal, in BEEF-vdW."], "in_general": "The cell is strained slightly along each independent direction, its atoms are relaxed, and the elastic constants are read from the stresses, in the ground state's own method and magnetic order. The moduli are Hill's means for a dense polycrystal at 0 K. They say how a perfect crystal gives at first, and nothing of when it yields or breaks. Our DFT code, VASP or ABINIT gives the forces and stresses, and our own scripts fit the constants to them. Outside our DFT code they also relax the atoms, and they correct VASP's stress for its cutoff."}, "notes": ["VASP strained the relaxed crystal, in BEEF-vdW."], "values": {"bulk_modulus_in_GPa": 37, "shear_modulus_in_GPa": 11, "Young's_modulus_in_GPa": 31}, "structure": {"cell": {"a": 6.34}, "sites": [["Hg", "4a", 0, 0, 0], ["Se", "4c", 0.25, 0.25, 0.25]], "relaxed_in": "BEEF-vdW", "starting_structure": "a measured one from the Crystallography Open Database"}, "notes_on_the_results": {"notes": ["Elastic constants in GPa (atoms relaxed under strains of about 2%): C₁₁ = 44.5, C₁₂ = 32.6, C₄₄ = 17.9.", "A polycrystal, by Hill's mean: bulk modulus 36.6 GPa, shear modulus 11.5 GPa, Young's modulus 31.2 GPa, Poisson's ratio 0.36."]}, "run_times": {"this_calculation": ["The learned potential PET-OMat, finite-difference Hessian to precondition DFT's relaxation, 2 runs (2 atoms): 8 s each on 4 vCPUs (AMD EPYC).", "VASP, BEEF-vdW relaxation in a fixed cell for the elastic constants, 2 runs (2 atoms, 18×18×18 k-mesh): 4.4 min (2 steps) and 4.4 min (3 steps) on 16 vCPUs (AMD EPYC).", "Together these used 2.4 vCPU-hours."]}}